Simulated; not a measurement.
{"material": "amorphous Sb₂₂Se₇₈", "nominal_atomic_percent": {"Sb": 22.0, "Se": 78.0}, "how_its_cells_were_made": "A learned potential (a NEP) cooled 6 melts of about 100 atoms (starting temperature 1200 K) at 0.7 K/ps, under 0.3 GPa, and another, PET-MAD, annealed them. VASP, in r²SCAN+rVV10 without spin, then relaxed each glass's atoms and volume at 0 K. The melts were cooled under a load, which was chosen to bring six trial glasses near their measured densities. So fast a quench leaves more disorder than a real glass has, and the composition may really crystallise or unmix.", "cell": "Number 5 of 6. One cell's values scatter about the glass's.", "atoms_in_the_cell": {"Sb": 22, "Se": 78}, "structure": {"method": "A learned potential's quench, last relaxed in r²SCAN+rVV10 by our DFT code.", "cubic_cell_side_angstrom": 14.586, "positions_angstrom": {"Sb": [[3.7, 9.63, 4.2], [7.75, 3.6, 12.7], [13.14, 5.67, 12.36], [2.91, 5.39, 13.39], [13.63, 11.0, 9.64], [6.89, 0.15, 4.61], [9.13, 7.6, 11.84], [1.66, 8.55, 10.7], [4.34, 14.17, 12.88], [2.92, 14.16, 3.98], [1.58, 4.77, 2.09], [12.89, 10.11, 1.14], [4.94, 2.13, 10.09], [5.01, 11.73, 1.0], [10.88, 13.26, 2.12], [4.13, 2.2, 1.28], [2.3, 11.99, 7.16], [1.0, 11.69, 12.88], [8.62, 5.47, 1.35], [13.88, 5.91, 8.58], [11.22, 2.98, 11.31], [8.46, 0.47, 11.44]], "Se": [[4.97, 11.77, 7.37], [1.7, 0.15, 12.63], [3.56, 8.5, 7.69], [1.6, 2.48, 0.8], [1.42, 6.7, 5.77], [10.1, 9.6, 10.37], [6.4, 8.15, 3.13], [13.68, 12.08, 7.15], [5.77, 5.98, 10.6], [8.41, 7.86, 7.53], [2.02, 7.67, 3.69], [6.59, 8.92, 14.42], [7.9, 2.94, 1.98], [5.23, 2.75, 12.63], [11.52, 10.96, 3.14], [11.82, 6.06, 10.13], [3.74, 7.64, 12.6], [4.79, 10.04, 8.98], [3.37, 9.8, 1.6], [2.4, 14.5, 6.59], [14.36, 9.3, 12.36], [8.94, 12.88, 8.64], [10.63, 4.76, 13.15], [4.96, 14.13, 10.35], [10.83, 7.18, 5.15], [4.45, 11.57, 13.02], [11.58, 2.47, 2.79], [0.01, 8.95, 8.45], [10.2, 0.29, 8.59], [8.83, 13.11, 5.38], [1.19, 2.98, 5.16], [7.26, 9.65, 6.47], [1.83, 11.38, 4.66], [1.44, 0.51, 10.32], [8.73, 8.54, 1.07], [10.48, 8.68, 8.24], [7.8, 4.7, 10.34], [0.37, 11.67, 1.46], [10.76, 0.75, 12.6], [7.04, 5.92, 3.42], [7.58, 2.1, 7.68], [13.74, 14.37, 7.71], [4.1, 5.09, 1.29], [7.94, 9.61, 4.23], [10.38, 8.58, 14.01], [4.51, 5.26, 8.77], [3.34, 13.88, 1.16], [7.39, 3.97, 6.24], [4.09, 1.99, 3.89], [0.83, 6.3, 0.13], [7.27, 0.09, 13.78], [5.23, 12.77, 4.35], [8.12, 12.53, 14.31], [0.98, 5.97, 10.63], [12.33, 14.49, 9.58], [8.74, 12.53, 10.98], [12.1, 6.18, 1.81], [12.79, 7.1, 3.85], [13.76, 3.28, 8.33], [12.99, 4.01, 1.64], [0.19, 14.49, 3.8], [13.73, 3.16, 11.91], [14.26, 13.93, 1.62], [9.47, 3.76, 5.17], [6.97, 5.76, 13.9], [2.61, 4.73, 6.01], [5.09, 6.81, 7.08], [10.81, 5.21, 6.44], [7.36, 9.52, 12.33], [2.37, 2.65, 10.09], [9.9, 1.94, 1.22], [13.36, 13.08, 13.08], [10.63, 14.35, 4.51], [11.8, 11.42, 13.69], [5.87, 0.68, 6.98], [8.32, 12.67, 2.04], [13.68, 3.58, 5.98], [1.39, 11.91, 10.29]]}}, "density": {"method": "The volume that VASP's r²SCAN+rVV10 gave after the learned potential's quench.", "known_error": "It was about 4% under the measured density in 32 chalcogenide glasses and films.", "g_per_cm3": 4.73}, "thermal_conductivity": {"method": "Calculated by the harmonic theory of Allen and Feldman, in r²SCAN+rVV10 without spin, by our plane-wave PAW DFT code. That relaxed the cell's atoms again at its volume, to 0.003 eV/Å, and found its force constants by perturbation theory, at 300 eV and Γ. They were interpolated to 4×4×4 wavevectors. The long-ranged forces of the Born charges are left out in this cell, where the filled and empty levels at that k-point, which may be a defect's, lie within 0.5 eV, and the levels there are smeared by 0.05 eV. A mode's diffusivity sums its couplings to the others by the heat flux, and we gave that sum's delta function a Gaussian's standard deviation of 0.34 meV, which is four spacings of the lower half of the modes. The modes have Bose–Einstein statistics, and the structure is frozen at every temperature. Anharmonicity, the long free paths of sound waves, any electrons' heat and a film's interfaces are left out.", "known_error": "It usually reads low, and it failed its check on changes. For about 35 chalcogenide glasses and films at room temperature, it gave a median of about 0.75 of the measured value, and 0.6 to 1.15 for eight in ten. Most bulk selenides read about 0.7, as did Ge₂Sb₂Te₅, the best-measured film, while one laboratory's films and two Te-rich glasses mostly read high. It followed the changes among bulk Ge–Ga–Se glasses, but among like tellurides it did worse than assuming none. Other temperatures are unchecked, and many such glasses soften or crystallise below 600 K.", "cautions": ["Some of these results are doubtful; see the notes after them."], "at_300_k_w_per_m_k": 0.137, "along_x_y_and_z_at_300_k_w_per_m_k": [0.132, 0.137, 0.142], "by_temperature_w_per_m_k": {"100 K": 0.127, "150 K": 0.133, "200 K": 0.135, "250 K": 0.136, "300 K": 0.137, "400 K": 0.138, "500 K": 0.138, "600 K": 0.138}, "notes_on_the_results": {"cautions": ["In this cell, some interpolated modes away from Γ are imaginary, and are left out."]}}, "run_times": ["r²SCAN+rVV10 relaxation, perturbation theory and Allen–Feldman sums in our DFT code (100 atoms): 1,179 s on 16 vCPUs (AMD EPYC)."]}